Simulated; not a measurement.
{"formula": "In5Te3", "space_group": "Cmcm", "property": "plasma frequency and Fermi velocity", "method": {"name": "r²SCAN+rVV10", "program": "The DFT code and BoltzTraP2 26.3.1", "known_error": "In our tests on 28 metals, its plasma frequencies missed the measured ones by 13% in the median and were mostly too high, most of all in the magnets Fe and FeSn, at 1.7 and 2.6 times the measured."}, "notes": ["BoltzTraP2 interpolated the bands from 3773 irreducible k-points. The sums over the Fermi surface are at 300 K, without spin–orbit coupling. The plasma frequency is Drude's, unscreened. All electrons are taken to have one mean free path λ, which isn't calculated. Correlations that make electrons heavier are left out."], "values": {"plasma_frequency_eV": 2.77, "rms_fermi_velocity_1e5_m_per_s": 5.21, "resistivity_times_mean_free_path_1e-16_ohm_m2": 37.4, "lowest_plasma_frequency_eV": 2.16, "highest_plasma_frequency_eV": 3.67, "resistivity_times_mean_free_path_along_best_axis_1e-16_ohm_m2": 23.3, "resistivity_times_mean_free_path_along_worst_axis_1e-16_ohm_m2": 54.6}, "structure": {"cell": {"a": 11.275, "b": 8.749, "c": 9.596}, "sites": [["In", "4c", 0, 0.0145, 0.25], ["In", "8f", 0, 0.2959, 0.5654], ["In", "8g", 0.2389, 0.7489, 0.25], ["Te", "4c", 0, 0.362, 0.25], ["Te", "8e", 0.2001, 0, 0]], "relaxed_in": "r²SCAN+rVV10", "starting_structure": "a calculated one from the Alexandria database"}, "ground_state": {"method": "r²SCAN+rVV10", "program": "dft", "energy_above_hull_meV_per_atom": 114, "magnetic_order": "none"}, "notes_on_the_results": {"notes": ["The plasma frequency is 3.67 eV along c, 2.20 along a and 2.16 along b, with a root mean square of 2.77. On their own k-mesh, these sums have 0.32 states per eV and atom at the Fermi level.", "The resistivity times λ is 23.3 × 10⁻¹⁶ Ω m² along c, 52.9 along b and 54.6 along a, with a harmonic mean of 37.4.", "The remaining notes are on the crystal's structure and ground state.", "Another structure of this formula, one built by analogy in space group I4/mcm, lies 34 meV per atom below the crystal."]}, "run_times": {"this_property": ["r²SCAN+rVV10 single point with band energies, 13 runs (16 atoms, 108 k-points): from 14 s (bands at 36 k-points) to 2.3 min (bands at 1,258 k-points) on 16 vCPUs (AMD EPYC), summing to 15 min.", "BoltzTraP2, band interpolation and Boltzmann transport, 5 runs (16 atoms, 4 bands): from 2 s (36 irreducible k-points) to 8 s (1,385 irreducible k-points) on 4 vCPUs (AMD EPYC), summing to 19 s.", "BoltzTraP2, band interpolation and Boltzmann transport (16 atoms, 4 bands, 3,773 irreducible k-points): 60 s on 32 vCPUs (AMD EPYC).", "Together these used 4.5 vCPU-hours."]}}